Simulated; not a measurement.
{"material": "amorphous SiO₂/largely crystalline HfO₂ with an oxide layer of Tc", "family": "dipole layers between amorphous silica and largely crystalline hafnia", "design": {"dopant": "Tc", "codopant": null, "share": 50}, "added_cations_1e14_per_cm2": {"Tc": 7.26}, "method": "Learned potentials made this structure. NEP89 quenched the two films, and PET-MAD relaxed them, and then, with every mass set to 25 u, melted the middle of the stack at 5000 K, held it at 3200 K for 4.5 ps, cooled it to 1400 K in 9 ps and then to 100 K, and relaxed it. r²SCAN at 500 eV (PAW, Γ point, dipole correction) then relaxed it for up to 12 steps, towards 0.12 eV/Å. Atoms tagged 0 stayed where the potentials put them, and those tagged 2 moved as one body. The undoped stacks' and crystalline oxides' values were calculated beforehand in the DFT code, with the same PAW files. A threshold shift is the vacuum step of a blank, which is the same stack with a layer of HfO₂, less this stack's. In trials with Tc alone, no chain of bonds joined the silica to the hafnia in 8 of 11 cells. The shift of such a cell is that of two separate faces with the oxide between them, and not of a bonded gate stack.", "check_against_measurements": "This method missed its check: for six elements, differences between mean shifts were 0.32 V off, where 0.25 was allowed and predicting no change gives 0.44. That supports a large change's direction, and not its size. The other quantities are unchecked. No measured shift was compared for Tc.", "limits": "There is no silicon channel, gate metal or fixed charge, and the layer was put at the interface by hand. The potentials have no explicit long-range electrostatics. PET-MAD's energies favour large dipoles more than r²SCAN's do, so it probably exaggerates differences between layers. The slab's free faces can set its gap. The melt's height is fixed by an assumed volume for each oxide, which the added thickness mostly repeats.", "note": "This is one small glass. Its step scatters from glass to glass by 0.6 to 1.2 V, depending on the layer, so only the mean of many is a prediction. A state's shares are as the DFT code divides it among the atoms, and another division would give other shares.", "zero_of_the_shifts": "The blank only adds HfO₂ to HfO₂, which should shift nothing, yet its vacuum step lies 0.26 ± 0.05 V from that of the stack with no layer, for an unknown cause. So the zero of these shifts is unsure by about that much, and those from the blank were mostly more negative than the measured ones.", "left_out_of_the_mean_because": "the gap was under 0.2 eV", "r2SCAN": {"vacuum_step_hafnia_less_silica_eV": -2.492, "slab_gap_eV": 0.054, "highest_filled_state_shares": {"O": 0.96, "Si": 0.04, "Hf": 0.0, "Tc": 0.0}, "lowest_empty_state_shares": {"O": 0.46, "Si": 0.0, "Hf": 0.04, "Tc": 0.51}, "threshold_shift_V": 0.663, "largest_force_left_eV_per_angstrom": 0.758, "dopants": {"Tc": {"effective_coordination_number": 4.16, "oxygen_bond_angstrom": 1.737, "share_of_its_oxygens_on_Si": 0.09, "share_of_its_oxygens_on_Hf": 0.41}}, "Si_O_Si_bridges": 47, "oxygens_on_one_Si": 3, "O_O_bonds": 0}, "structure_from_the_learned_potentials": {"cell_angstrom": [10.5, 10.5, 32.0], "elements": "O O Si O O Si O O O O Si Si O Si O O Si Si Si O Si O O O Si Si O O O O Si Si O O O O Si O O O O O Si O Si Si O Si O O O O Si O O O O O O O O Si O Si Si Si O O Si O O O O O Hf O O O O O O Hf Hf Hf Hf O Hf Hf O O O O O O O Hf O Hf O O O O O O Hf O Hf Hf O O Hf O Hf O O O O O Hf Hf Hf O O Hf O O O Hf O O O Hf Hf O O Hf O O O O Hf Hf O O O Tc O O O O O Tc O O Tc Tc O O Tc Tc O O O O O O O O O Tc Tc O O O O O O O O O", "tags": "100111001101111001110010100101000110100000010100001100010110011111110101211221212111122111112222212112211222112221221111111122221112212212112222111111111111111111111111111111111111", "positions_angstrom": [[2.142, 6.012, 11.553], [4.109, 6.675, 7.2], [1.584, 4.051, 7.723], [10.417, 4.873, 11.004], [7.284, 5.571, 10.885], [1.487, 4.699, 10.843], [2.352, 7.379, 5.446], [8.678, 5.124, 7.34], [4.392, 1.478, 10.063], [8.811, 3.416, 9.41], [1.629, 8.667, 6.167], [8.893, 5.417, 11.497], [0.663, 8.187, 12.269], [1.524, 9.024, 9.281], [6.406, 0.356, 11.684], [1.655, 8.47, 7.793], [7.398, 9.168, 8.256], [2.035, 7.333, 12.455], [7.905, 10.457, 11.131], [4.727, 2.416, 12.389], [3.836, 0.393, 6.025], [2.869, 3.189, 7.255], [5.06, 7.022, 10.526], [0.127, 3.354, 7.559], [3.916, 3.787, 12.032], [7.943, 5.652, 5.976], [7.91, 9.407, 5.156], [0.039, 9.017, 9.899], [6.96, 10.434, 7.336], [2.481, 7.947, 10.013], [5.672, 6.67, 7.619], [6.789, 10.482, 5.715], [5.194, 10.15, 5.475], [2.16, 0.02, 9.383], [3.431, 8.162, 12.276], [5.534, 3.272, 6.381], [9.889, 8.379, 11.259], [0.074, 8.82, 5.679], [6.182, 8.06, 8.315], [6.534, 6.389, 6.288], [7.602, 4.289, 5.104], [2.514, 9.981, 5.773], [3.943, 3.288, 6.025], [4.479, 9.494, 9.928], [9.007, 8.393, 5.882], [3.948, 8.157, 10.69], [3.984, 0.674, 7.63], [2.973, 6.073, 6.194], [8.116, 2.613, 7.006], [3.692, 1.853, 5.271], [8.777, 1.319, 11.036], [1.805, 4.436, 9.288], [9.042, 3.619, 7.854], [3.614, 4.779, 5.371], [7.008, 1.477, 5.07], [1.676, 6.754, 14.001], [8.846, 6.849, 5.329], [2.359, 3.539, 11.634], [8.522, 3.83, 11.987], [8.65, 8.45, 7.48], [5.913, 5.393, 8.588], [3.76, 0.289, 9.2], [6.983, 9.64, 17.472], [8.211, 2.82, 10.785], [5.539, 1.666, 11.194], [5.812, 5.588, 10.243], [9.181, 6.99, 10.96], [4.735, 4.533, 10.852], [7.038, 2.917, 5.84], [7.712, 9.733, 9.699], [1.665, 5.462, 6.945], [6.624, 2.647, 10.515], [0.494, 5.989, 26.923], [9.292, 2.553, 23.287], [2.833, 4.186, 22.764], [8.134, 7.73, 24.914], [5.413, 0.734, 25.109], [6.432, 9.243, 23.263], [8.178, 2.478, 26.869], [6.9, 2.703, 22.483], [0.488, 2.489, 26.928], [5.204, 2.182, 21.304], [2.574, 7.786, 22.804], [0.262, 5.944, 21.508], [2.183, 1.827, 19.101], [0.486, 9.491, 26.93], [6.886, 4.229, 26.496], [7.996, 7.642, 22.793], [4.085, 2.317, 23.158], [2.396, 0.688, 17.467], [8.412, 4.37, 18.239], [0.392, 2.548, 19.422], [8.134, 4.227, 24.911], [8.178, 9.475, 26.875], [5.413, 4.234, 25.106], [1.636, 7.74, 26.5], [0.163, 0.737, 25.112], [2.615, 0.741, 22.772], [2.884, 7.746, 24.914], [6.714, 2.614, 19.663], [1.726, 1.019, 20.948], [8.134, 0.726, 24.916], [5.413, 7.738, 25.108], [2.435, 3.829, 18.263], [0.209, 2.577, 21.38], [0.161, 7.739, 25.114], [4.298, 2.485, 25.395], [6.884, 7.73, 26.499], [9.462, 4.276, 21.324], [4.852, 6.566, 15.372], [1.634, 0.739, 26.504], [8.183, 5.974, 26.869], [9.549, 2.484, 25.398], [3.945, 2.294, 19.796], [5.737, 2.483, 26.923], [2.929, 9.491, 26.874], [1.556, 5.961, 23.055], [1.342, 7.711, 21.209], [8.037, 4.308, 22.768], [10.455, 9.332, 21.292], [8.12, 0.9, 22.775], [4.168, 0.322, 21.422], [3.967, 9.455, 23.313], [5.253, 6.128, 21.579], [2.884, 4.237, 24.91], [2.934, 5.989, 26.864], [2.932, 2.492, 26.872], [9.551, 5.983, 25.397], [9.377, 7.576, 21.3], [0.815, 5.953, 19.308], [4.028, 6.079, 23.228], [9.547, 9.486, 25.401], [6.883, 0.729, 26.501], [6.548, 0.472, 21.554], [5.74, 5.983, 26.92], [4.301, 5.986, 25.392], [1.589, 4.277, 21.184], [0.163, 4.234, 25.112], [9.332, 6.016, 23.262], [9.074, 9.461, 23.135], [1.639, 4.237, 26.498], [4.297, 9.487, 25.399], [5.736, 9.482, 26.927], [2.884, 0.743, 24.917], [3.941, 4.73, 13.372], [6.97, 8.9, 18.966], [6.564, 7.856, 21.312], [9.919, 0.036, 16.894], [4.572, 4.205, 21.586], [5.477, 9.487, 19.805], [8.354, 9.476, 19.83], [5.371, 9.404, 21.847], [6.732, 4.98, 14.16], [0.555, 9.638, 19.346], [0.068, 9.198, 17.67], [3.413, 10.437, 16.132], [1.402, 8.626, 16.793], [1.377, 9.577, 22.843], [7.0, 4.241, 19.123], [5.15, 5.045, 14.733], [9.416, 7.963, 17.707], [2.66, 6.334, 17.316], [9.59, 0.799, 21.425], [9.733, 8.107, 14.836], [4.24, 9.078, 16.687], [5.693, 4.734, 18.208], [4.558, 1.084, 15.693], [8.821, 9.402, 11.956], [2.518, 10.074, 14.746], [2.394, 5.498, 18.73], [10.386, 6.634, 14.432], [10.317, 5.684, 15.792], [1.552, 2.507, 23.013], [6.998, 5.14, 20.68], [4.134, 7.928, 21.451], [3.66, 5.952, 19.831], [6.921, 7.223, 18.706], [6.744, 5.936, 23.006], [9.372, 5.893, 13.194], [4.924, 3.876, 15.914]]}, "structure_after_r2SCAN": {"cell_angstrom": [10.5, 10.5, 32.0], "elements": "O O Si O O Si O O O O Si Si O Si O O Si Si Si O Si O O O Si Si O O O O Si Si O O O O Si O O O O O Si O Si Si O Si O O O O Si O O O O O O O O Si O Si Si Si O O Si O O O O O Hf O O O O O O Hf Hf Hf Hf O Hf Hf O O O O O O O Hf O Hf O O O O O O Hf O Hf Hf O O Hf O Hf O O O O O Hf Hf Hf O O Hf O O O Hf O O O Hf Hf O O Hf O O O O Hf Hf O O O Tc O O O O O Tc O O Tc Tc O O Tc Tc O O O O O O O O O Tc Tc O O O O O O O O O", "tags": "100111001101111001110010100101000110100000010100001100010110011111110101211221212111122111112222212112211222112221221111111122221112212212112222111111111111111111111111111111111111", "positions_angstrom": [[2.152, 5.983, 11.548], [4.109, 6.675, 7.2], [1.584, 4.051, 7.723], [10.451, 4.769, 11.077], [7.322, 5.579, 10.888], [1.521, 4.646, 10.856], [2.352, 7.379, 5.446], [8.678, 5.124, 7.34], [4.412, 1.449, 10.071], [8.82, 3.414, 9.415], [1.629, 8.667, 6.167], [8.928, 5.37, 11.505], [0.661, 8.14, 12.333], [1.546, 9.008, 9.284], [6.437, 0.323, 11.693], [1.655, 8.47, 7.793], [7.398, 9.168, 8.256], [2.049, 7.289, 12.464], [7.934, 10.425, 11.134], [4.776, 2.383, 12.397], [3.836, 0.393, 6.025], [2.869, 3.189, 7.255], [5.088, 7.015, 10.552], [0.127, 3.354, 7.559], [3.981, 3.768, 12.055], [7.943, 5.652, 5.976], [7.91, 9.407, 5.156], [0.075, 8.999, 9.936], [6.96, 10.434, 7.336], [2.498, 7.922, 10.013], [5.672, 6.67, 7.619], [6.789, 10.482, 5.715], [5.194, 10.15, 5.475], [2.181, 0.002, 9.402], [3.429, 8.138, 12.284], [5.534, 3.272, 6.381], [9.921, 8.343, 11.273], [0.074, 8.82, 5.679], [6.182, 8.06, 8.315], [6.534, 6.389, 6.288], [7.602, 4.289, 5.104], [2.514, 9.981, 5.773], [3.943, 3.288, 6.025], [4.49, 9.47, 9.928], [9.007, 8.393, 5.882], [3.961, 8.136, 10.696], [3.984, 0.674, 7.63], [2.973, 6.073, 6.194], [8.116, 2.613, 7.006], [3.692, 1.853, 5.271], [8.805, 1.29, 11.044], [1.812, 4.417, 9.294], [9.042, 3.619, 7.854], [3.614, 4.779, 5.371], [7.008, 1.477, 5.07], [1.702, 6.675, 14.008], [8.846, 6.849, 5.329], [2.427, 3.516, 11.645], [8.495, 3.799, 11.992], [8.65, 8.45, 7.48], [5.913, 5.393, 8.588], [3.777, 0.27, 9.197], [6.612, 9.368, 18.337], [8.228, 2.784, 10.776], [5.567, 1.627, 11.192], [5.846, 5.588, 10.247], [9.278, 6.926, 10.957], [4.792, 4.527, 10.885], [7.038, 2.917, 5.84], [7.737, 9.717, 9.699], [1.665, 5.462, 6.945], [6.647, 2.598, 10.499], [0.052, 5.415, 27.714], [8.876, 1.973, 24.092], [2.406, 3.618, 23.557], [7.693, 7.156, 25.705], [4.972, 0.161, 25.9], [5.938, 8.622, 24.071], [7.737, 1.904, 27.659], [6.508, 2.12, 23.225], [0.047, 1.915, 27.719], [4.786, 1.64, 22.051], [2.118, 7.213, 23.588], [-0.153, 5.363, 22.278], [1.773, 1.332, 19.841], [0.045, 8.918, 27.72], [6.445, 3.656, 27.287], [7.576, 7.038, 23.561], [3.643, 1.757, 23.949], [1.975, 0.069, 18.322], [7.93, 3.643, 18.892], [-0.038, 2.015, 20.176], [7.693, 3.654, 25.701], [7.737, 8.901, 27.665], [4.972, 3.661, 25.897], [1.195, 7.166, 27.291], [-0.278, 0.163, 25.903], [2.138, 0.208, 23.552], [2.442, 7.172, 25.704], [6.257, 1.995, 20.469], [1.343, 0.533, 21.708], [7.692, 0.153, 25.707], [4.972, 7.164, 25.899], [2.029, 3.305, 18.977], [-0.211, 2.017, 22.109], [-0.28, 7.166, 25.904], [3.857, 1.911, 26.186], [6.443, 7.156, 27.29], [9.001, 3.724, 22.099], [4.489, 6.019, 15.929], [1.193, 0.166, 27.294], [7.742, 5.4, 27.66], [9.108, 1.91, 26.188], [3.53, 1.784, 20.573], [5.296, 1.909, 27.714], [2.488, 8.917, 27.664], [1.117, 5.396, 23.841], [0.906, 7.136, 21.99], [7.66, 3.691, 23.597], [9.989, 8.741, 21.999], [7.739, 0.324, 23.564], [3.744, -0.225, 22.226], [3.514, 8.896, 24.092], [4.797, 5.546, 22.236], [2.443, 3.664, 25.701], [2.493, 5.416, 27.655], [2.49, 1.919, 27.662], [9.11, 5.41, 26.188], [8.932, 6.964, 22.079], [0.456, 5.411, 20.082], [3.604, 5.538, 23.973], [9.106, 8.913, 26.191], [6.442, 0.156, 27.291], [6.119, -0.145, 22.403], [5.299, 5.409, 27.711], [3.86, 5.412, 26.182], [1.172, 3.711, 21.975], [-0.278, 3.66, 25.903], [8.905, 5.436, 24.069], [8.609, 8.875, 23.904], [1.198, 3.663, 27.289], [3.856, 8.913, 26.189], [5.295, 8.909, 27.717], [2.443, 0.17, 25.707], [4.024, 4.679, 13.423], [6.548, 8.471, 19.741], [6.121, 7.356, 22.077], [9.592, -0.321, 17.667], [4.15, 3.637, 22.393], [5.04, 9.007, 20.621], [7.942, 8.906, 20.692], [4.905, 8.847, 22.66], [6.548, 4.553, 14.856], [0.115, 9.035, 20.094], [-0.341, 8.756, 18.349], [3.293, 9.752, 17.323], [0.964, 8.148, 17.458], [0.934, 9.027, 23.582], [6.461, 3.551, 19.672], [4.881, 4.625, 15.073], [8.929, 7.604, 18.309], [2.236, 5.82, 18.028], [9.193, 0.231, 22.22], [9.792, 8.003, 14.953], [3.86, 8.37, 18.09], [5.217, 3.83, 18.583], [4.56, 0.357, 17.283], [8.831, 9.35, 11.954], [2.842, 9.407, 15.734], [2.012, 4.975, 19.435], [10.422, 6.548, 14.454], [10.37, 5.53, 15.764], [1.099, 1.949, 23.816], [6.337, 4.708, 21.016], [3.703, 7.399, 22.221], [3.314, 5.382, 20.535], [6.44, 6.841, 19.333], [6.36, 5.296, 23.58], [9.354, 5.863, 13.225], [4.337, 3.268, 15.924]]}, "run_times": ["melt and quench of 2 cells with the learned potential PET-MAD, 64 runs (180 atoms): 2,883 to 8,793 s each on 4 vCPUs (AMD EPYC, Intel Xeon).", "r²SCAN relaxation, 114 runs (180 atoms): 167 to 1,161 s each on 16 vCPUs (AMD EPYC, Intel Xeon).", "HSE06 single point, 4 runs (180 atoms): 916 to 1,909 s each on 16 vCPUs (AMD EPYC, Intel Xeon).", "r²SCAN relaxation (180 atoms): 895 s on 16 vCPUs (AMD EPYC)."]}